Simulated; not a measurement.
{"formula": "KTiO(AsO4)", "space_group": "Pna2_1", "property": "relaxed structure and ground state", "method": {"name": "r²SCAN+D4", "program": "dft", "in_general": "The crystal is relaxed with density functional theory in a plane-wave PAW code, using r²SCAN+D4, with spin. That is r²SCAN, a meta-GGA functional, with the D4 correction for dispersion forces. DFT starts from a learned potential's guess (PET-MAD or PET-OMat) where that lies near the starting structure, and from the starting structure too where the guess goes far. A few collinear magnetic orders are tried wherever a moment survives, and the relaxation keeps the starting symmetry unless such an order lowers it. All this is at 0 K, for perfectly ordered crystals, without zero-point energy, spin–orbit coupling or a Hubbard U. D4 adds an attraction between pairs of atoms, whose strength goes by their elements, their numbers of neighbours and their estimated charges, and a term for triples. For many elements the pairs' strength can change abruptly with the number of neighbours, which put steps of up to 40 meV per atom in the energies of their measured crystals as we scaled the cells. Such steps turned up with Be, Na, Mg, K, Ca, Cr, Mn, Fe, Co, Ni, Rb, Sr, Tc, Ru, Pd, In, Sn, Cs, Ba, Eu, Re, Os, Tl and Pb, though seldom with some of them. Smaller ones, of up to about 7 meV per atom, also turned up with some of the other elements, most often Mo and W."}, "notes": ["The dispersion term of r²SCAN+D4 can change abruptly with an atom's number of neighbours. As we scaled measured crystals' cells, this put steps of up to 12 meV per atom in the energies of some with K. We didn't check this crystal or its elements' references for such a step. One could make its cell and energy wrong."], "values": {"volume_Å3_per_atom": 14.44, "density_g_per_cm3": 3.48, "formation_energy_eV_per_atom": -2.383, "band_gap_eV": 3.62, "least_direct_gap_eV": 3.62, "magnetic_order": "none"}, "structure": {"cell": {"a": 13.098, "b": 6.565, "c": 10.748}, "sites": [["K", "4a", 0.109, 0.1988, 0], ["K", "4a", 0.1241, 0.7787, 0.2553], ["Ti", "4a", 0.1268, 0.5068, 0.5604], ["Ti", "4a", 0.2453, 0.7666, 0.8127], ["As", "4a", 0.0023, 0.3309, 0.3049], ["As", "4a", 0.181, 0.0093, 0.554], ["O", "4a", 0.0052, 0.5372, 0.6702], ["O", "4a", 0.0121, 0.5006, 0.4196], ["O", "4a", 0.0985, 0.8272, 0.8271], ["O", "4a", 0.1067, 0.1813, 0.2876], ["O", "4a", 0.105, 0.2091, 0.5837], ["O", "4a", 0.1072, 0.8083, 0.518], ["O", "4a", 0.2171, 0.5621, 0.6775], ["O", "4a", 0.2196, 0.4567, 0.4274], ["O", "4a", 0.2378, 0.541, 0.9325], ["O", "4a", 0.2411, 0.4687, 0.1764]], "relaxed_in": "r²SCAN+D4", "starting_structure": "a measured one from the Crystallography Open Database", "before_relaxation": {"space_group": "Pna2_1", "cell": {"a": 13.13, "b": 6.581, "c": 10.781}, "sites": [["K", "4a", 0.1075, 0.1977, 0], ["K", "4a", 0.1227, 0.7802, 0.2568], ["Ti", "4a", 0.1256, 0.5058, 0.5689], ["Ti", "4a", 0.2472, 0.7678, 0.819], ["As", "4a", 0.0019, 0.3304, 0.3113], ["As", "4a", 0.1814, 0.0065, 0.5592], ["O", "4a", 0.0066, 0.5341, 0.6784], ["O", "4a", 0.0129, 0.4948, 0.4274], ["O", "4a", 0.0988, 0.8262, 0.8311], ["O", "4a", 0.1061, 0.1822, 0.2926], ["O", "4a", 0.1057, 0.2065, 0.5872], ["O", "4a", 0.1081, 0.8057, 0.5229], ["O", "4a", 0.2177, 0.5555, 0.6813], ["O", "4a", 0.2206, 0.4569, 0.4313], ["O", "4a", 0.238, 0.5414, 0.9376], ["O", "4a", 0.2404, 0.4648, 0.18]]}}, "measured": ["Measured at an unlisted temperature: a = 13.130 Å, b = 6.581 Å and c = 10.781 Å (Mayo et al., Acta Crystallographica B, 1994; COD 2101228). The relaxed volume is 0.8% smaller. In the measured cell, the relaxed fractional coordinates put every atom within 0.06 Å of its measured place."], "notes_on_the_results": {"notes": ["Relaxed KTiO(AsO₄): space group Pna2_1, 64 atoms in the primitive cell, 14.44 Å³ per atom, 3.48 g/cm³", "Neighbours: K1 has 9 O at 2.68 to 3.12 Å. K2 has 9 O (8 at 2.68 to 3.14 and 1 at 3.52 Å) [3 more O at 3.94 to 4.03 Å]. Ti1 and Ti2 have 6 O at 1.76 to 2.13 Å [TiO₆ octahedron, uneven bonds, angles 77 to 102°]. As1 and As2 have 4 O at 1.67 to 1.70 Å [AsO₄ tetrahedron, angles 104 to 115°]. O1, O2, O6 and O9 have 1 As at 1.67 to 1.70 Å, 1 Ti at 1.96 to 2.13 Å (As–O–Ti 124 to 129°) and 2 K at 2.68 to 3.14 Å. O3 has 1 As at 1.70 Å, 1 Ti at 1.97 Å (As–O–Ti 129°) and 1 K at 3.07 Å. O4 and O10 have 1 As at 1.69 Å, 1 Ti at 1.98 to 2.04 Å (As–O–Ti 127 to 129°) and 2 K (1 at 2.68 to 2.69 and 1 at 3.09 to 3.12 Å). O5 has 1 As at 1.68 Å, 1 Ti at 1.99 Å (As–O–Ti 131°) and 1 K at 3.52 Å. O7 has 2 Ti at 1.76 and 2.01 Å (141° apart) and 2 K at 2.91 and 3.10 Å. O8 has 2 Ti at 1.81 and 1.91 Å (142° apart) and 2 K at 2.86 and 3.08 Å. The shortest K–As distance is 3.39 Å, Ti–Ti 3.52 Å, K–Ti 3.68 Å and K–K 3.90 Å.", "Formation energy: −2.383 eV per atom, from bcc K (space group Im-3m), ω-Ti (space group P6/mmm; r²SCAN+D4 puts this form 18 meV per atom lower than hcp Ti), grey As (space group R-3m) and O₂ molecules.", "Magnetism: no moments survive from a start with parallel spins.", "Band gap (r²SCAN+D4): 3.62 eV, direct, at Γ."]}, "run_times": {"this_calculation": ["The learned potential PET-MAD, first guess at the structure, which DFT may not use (64 atoms): 21 s on 4 vCPUs (AMD EPYC).", "r²SCAN+D4 single point, 2 runs (64 atoms): 46 s (12 k-points, spin-polarised) and 54 s (54 k-points) on 16 vCPUs.", "r²SCAN+D4 relaxation (64 atoms, 12 k-points, 8 steps): 54 s on 16 vCPUs (AMD EPYC).", "r²SCAN+D4 single point with band energies, 2 runs (64 atoms, 12 k-points): 39 s (bands at 15 k-points) and 45 s (bands at 39 k-points) on 16 vCPUs (AMD EPYC).", "Together these used 65 vCPU-minutes."]}}